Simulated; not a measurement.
{"formula": "Sc2MoMn3", "space_group": "C2/m", "property": "orbital make-up of the electronic states", "method": {"name": "r²SCAN, with Löwdin's projections of the states", "program": "our DFT code", "known_error": "In our tests on 61 crystals, our DFT code and VASP agreed within 0.05 eV on a centre and 1 point on a share nine times in ten, but another choice of orbitals often changes a share by 10 to 60% of itself, and typically moves a centre by 0.1 eV, or by 0.3 for an early metal's d and 0.7 for a metal's p."}, "notes": ["Our DFT code projects the states on free atoms' orbitals, made orthogonal by Löwdin's method, and our own script averages over energy, so counts and shares are approximate.", "A shell's centre is the mean energy of the middle 80% of its filled states, over all its element's atoms, and its marks are the means around their 10% and 90% points. Its count includes its share of the bonds, so a formally empty shell has one too.", "Energies are from the Fermi level, and states are counted down to −12 eV, or −17 for Sc 3d and Mo 4d. A shell may have gaps between its marks, so its centre is a mean and needn't be a level. Weight in a distant band can pull a mark far out, and the centre too.", "Densities of states are of both spins, and are converged to about 5%, except beside narrow peaks and in dips. Those at the Fermi level are averaged over about 0.1 eV, so beside a steep edge they take in its tail.", "The rest of the states lies in shells that aren't named, such as most elements' outer s, or in no orbital, as between the atoms. Most metals' empty p shells aren't projected on, so their neighbours' counts and shares take in part of that weight.", "The d shell of Sc is wide enough to take in part of the neighbours' states, so its weight in the filled states and at the Fermi level can be too high.", "The remaining notes are on the crystal's structure and ground state.", "r²SCAN can give a metal moments that are too large, or that the real one lacks, and can choose the wrong order.", "r²SCAN's large moments on Mn made several metals' volumes over 5% too large in our tests."], "caution": "The crystal's structure or ground state is in some doubt; see the notes after the results.", "structure": {"cell": {"a": 9.134, "b": 5.228, "c": 5.15, "beta": 124.24}, "sites": [["Sc", "4i", 0.3751, 0, 0.6267], ["Mo", "2a", 0, 0, 0], ["Mn", "2c", 0, 0, 0.5], ["Mn", "4e", 0.25, 0.25, 0]], "relaxed_in": "r²SCAN", "starting_structure": "a calculated one from the Alexandria database"}, "values": {"filled_shells": {"Sc 3d": {"electrons_per_atom": 1.9, "centre_eV": -1.46, "lower_mark_eV": -3.7, "upper_mark_eV": -0.2}, "Mo 4d": {"electrons_per_atom": 5.7, "centre_eV": -1.95, "lower_mark_eV": -3.8, "upper_mark_eV": -0.5}, "Mn 3d": {"electrons_per_atom": 5.6, "centre_eV": -2.78, "lower_mark_eV": -3.9, "upper_mark_eV": -0.8}}, "states_at_the_fermi_level_per_eV_per_atom": 0.86, "mean_states_per_eV_per_atom_in_ranges_from_the_fermi_level": {"−1.5 to 0 eV": 0.98, "−0.3 to 0 eV": 1.05, "0 to 0.3 eV": 0.87, "0 to 1.5 eV": 1.1}, "shares_at_the_fermi_level_percent": {"Mn 3d": 37, "Sc 3d": 33, "Mo 4d": 14, "the rest": 17}, "states_at_the_fermi_level_per_eV_per_atom_of_its_element": {"Sc 3d": 0.84, "Mo 4d": 0.7, "Mn 3d": 0.63}}, "ground_state": {"method": "r²SCAN", "program": "our DFT code", "energy_above_hull_meV_per_atom": 71, "magnetic_order": "antiferromagnetic"}, "notes_on_the_results": {"notes": ["Within 1.5 eV of the Fermi level the density of states, per eV and atom and averaged over about 0.1 eV, is highest (1.38) at +1.10 eV. Within 1.5 eV of the Fermi level it is lowest (0.64) at −1.20 eV.", "The remaining notes are on the crystal's structure and ground state.", "In its magnetic order, a distortion shifts atoms by up to 0.06 Å, which is averaged out in the structure that is given."]}, "run_times": {"this_property": ["Our DFT code, r²SCAN single point with density of states (12 atoms, 245 k-points, 1,521-point k-mesh for the density of states, spin-polarised): 1.9 min on 16 vCPUs (AMD EPYC)."]}}